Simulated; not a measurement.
{"formula": "HfTiO4", "space_group": "I4_1/a", "property": "vacancy", "of": {"defect": "Hf vacancy", "charge": 0}, "method": {"name": "r²SCAN supercell, relaxed in a fixed cell", "program": "our DFT code", "known_error": "In 25 pure metals the vacancy's energy was 0.3 eV from the measured one on average and up to 1.1 eV off, and five vacancies other than O's in compounds with a gap were 0.2 to 1.1 eV too low; no alloy or metallic compound was checked, and of magnetic compounds only two oxides, whose O vacancies were 0.3 and 0.9 eV too high."}, "notes": ["Those differ slightly, which adds to the error of any difference between the runs, and can by itself fail a check.", "It is in a supercell of 108 atoms that repeats every 10.4 Å.", "In the compound the chemical potential of Hf is at most its element's, and wherever it is lower, the vacancy costs less by as much.", "Only the neutral defect was calculated, though in a crystal with a gap a charged one may cost less.", "The values leave out spin–orbit coupling.", "The remaining notes are on the crystal's structure and ground state.", "In a wide-gap oxide of Ti, V, Nb, Ta, Mo or W, the gap in r²SCAN is typically 0 to 15% below the measured edge of absorption, by our tests."], "caution": "Some of these results are doubtful; see the notes after them.", "structure": {"origin_choice": 2, "cell": {"a": 4.944, "c": 10.421}, "sites": [["Hf", "4a", 0, 0.25, 0.125], ["Ti", "4b", 0, 0.25, 0.625], ["O", "16f", 0.1862, 0.0172, 0.2885]], "relaxed_in": "r²SCAN", "starting_structure": "a calculated one from the Alexandria database"}, "values": {"formation_energy_with_its_atom_put_in_its_element_eV": 16.21, "the_same_with_no_atom_moved_eV": 19.6, "element_as": "hcp Hf (space group P6_3/mmc)", "change_of_net_moment_muB": 2.0, "is_lower_by_another_search": true}, "ground_state": {"method": "r²SCAN", "program": "our DFT code", "energy_above_hull_meV_per_atom": 19, "magnetic_order": "none"}, "notes_on_the_results": {"notes": ["Relaxing moves the nearest atoms: 8 O by between 0.67 Å inwards and 0.39 Å outwards. The distances that shorten by 0.4 Å or more, to under 3.6 Å, are 2 O–Ti from 2.66 to 1.89 Å, 1 O–O from 2.60 to 1.21 Å, 1 Hf–Ti from 3.59 to 3.18 Å, 5 O–Ti from 2.66 to 2.19 Å, 1 Ti–Ti from 3.59 to 3.18 Å, 2 O–Ti from 3.82 to 3.27 Å and 10 more, which may include new bonds. One further Ti atom moves by 0.7 Å.", "The crystal's gap in r²SCAN is 3.70 eV, and the vacancy leaves 2.0 empty states in it, about 1.6 eV above the valence band. Further empty levels lie down to about 0.2 eV under the conduction band.", "Many real oxides, nitrides and halides trap a hole on one or two anions beside a cation's vacancy, and a functional without exact exchange tends to spread it. So such a vacancy's empty levels may lie much deeper in the gap, and nothing here shows that it is a shallow acceptor.", "A learned potential (PET-OMat) gave DFT its first guess. It also pushed the atoms around this vacancy to look for other minima, and the lowest that it reached in that way led DFT to a higher form. Six further starting structures for DFT had a new bond or two between the vacancy's anions. One of those gave the lowest form. Also relaxed: the same site from a starting structure with bonded anions, 0.24 eV higher (its largest move is O's 1.44 Å and its shortest new contact is O–O at 1.43 Å); the same site from a pushed guess, 0.62 eV higher (its largest move is O's 1.00 Å and its shortest new contact is O–O at 1.47 Å); the same site from a starting structure with bonded anions, 0.87 eV higher (its largest move is O's 0.86 Å and its shortest new contact is O–O at 1.32 Å); the same site from a starting structure with bonded anions, 0.95 eV higher; the same site from the undistorted crystal, 1.75 eV higher; the same site from a starting structure with bonded anions, 2.30 eV higher; the same site from a starting structure with bonded anions, 2.41 eV higher.", "Our separate study of its charges, by VASP in the same functional, gave the neutral vacancy 15.87 eV against its element. So a lower form may have been missed here, though that study's supercell and single k-point may account for a few tenths of an eV."]}, "run_times": {"this_property": ["The learned potential PET-OMat, relaxations of a supercell with a vacancy (107 atoms, 1 defect position): 2.3 min on 16 vCPUs (Intel Xeon).", "Our DFT code, r²SCAN relaxation in a fixed cell, 13 runs (4 k-points): from 59 s (107 atoms, 8 steps) to 3.6 min (107 atoms, spin-polarised, 14 steps) on 16 vCPUs (AMD EPYC), summing to 29 min.", "Our DFT code, r²SCAN single point, 20 runs (107 atoms, spin-polarised): from 47 s (4 k-points) to 5.9 min (3×3×3 k-mesh) on 16 vCPUs (AMD EPYC), summing to 25 min.", "Our DFT code, r²SCAN single point, 2 runs (12 atoms): 6 s (36 k-points) and 11 s (243 k-points) on 4 vCPUs (AMD EPYC).", "Our DFT code, r²SCAN single point, 3 runs (107 atoms, 4 k-points, spin-polarised): 3.0 to 23 min each on 16 vCPUs (AMD EPYC), summing to 33 min.", "Our DFT code, r²SCAN single point, with its SCF unconverged (107 atoms, 4 k-points, spin-polarised): 17 min on 16 vCPUs (AMD EPYC).", "Together these used 28 vCPU-hours.", "Its runs, timed or not, include those on the perfect crystal, but not any shared ones behind its element's energy."]}}